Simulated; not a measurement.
{"formula": "NaCd2CrF8", "space_group": "Cmmm", "property": "relaxed structure and formation energy", "method": {"name": "r²SCAN+U (U = 1 eV on Cr)", "program": "dft", "known_error": "On oxides and halides with a U in our tests, it missed measured formation enthalpies by 0.03 eV per atom and volumes by 1% on average. Its competing phases and elements may have used any of our builds. Put on one zero, their energies agreed within 0.13 meV per atom in nine of ten, but about one magnetic run in fifty ended in another state."}, "notes": ["A learned potential took the relaxation's first steps, and DFT finished it. No distortion of lower symmetry was looked for, except any that an order of spins or orbitals brings, so the crystal may be unstable against one.", "The hull is built from a list of measured and predicted phases of these elements, in the same method. Most of those were relaxed by a learned potential and then loosely by DFT, which in a few left the potential's cell as it was.", "The energies of the metals with a U, and of O₂, F₂ and Cl₂, each have a shift that is fitted to measured formation enthalpies.", "In our tests on fluorides of Cr and Co, the method favoured the metal's higher valence by about 0.2 eV per metal atom, which bears on the energy above the hull.", "A label such as F1 counts that element's sites, in the structure's order.", "The formation energy is relative to bcc Na, hcp Cd, Cr's fitted energy and F₂'s fitted energy.", "Our list of phases has no other structure of this formula, so none was compared.", "In our tests on five chlorides and bromides, the gap in r²SCAN with a U was up to 1.5 eV too narrow. We have tested no fluoride, whose gap may be several eV too narrow.", "r²SCAN+U can choose the wrong magnetic order, or give one to a crystal that really has none."], "caution": "Some of these results are doubtful; see the notes after them.", "structure": {"cell": {"a": 6.967, "b": 7.003, "c": 6.829}, "sites": [["Na", "2a", 0, 0, 0], ["Cd", "4l", 0, 0.5, 0.2511], ["Cr", "2d", 0, 0, 0.5], ["F", "4g", 0.3067, 0, 0], ["F", "4h", 0.2793, 0, 0.5], ["F", "8n", 0, 0.1849, 0.2942]], "relaxed_in": "r²SCAN+U (U = 1 eV on Cr)", "before_relaxation": {"source": "a calculated one from the Alexandria database", "space_group": "Cmmm", "cell": {"a": 7.099, "b": 7.129, "c": 6.954}, "sites": [["Na", "2a", 0, 0, 0], ["Cd", "4l", 0, 0.5, 0.2505], ["Cr", "2d", 0, 0, 0.5], ["F", "4g", 0.3072, 0, 0], ["F", "4h", 0.2797, 0, 0.5], ["F", "8n", 0, 0.1849, 0.2935]]}}, "values": {"formation_energy_eV_per_atom": -2.759, "energy_above_hull_meV_per_atom": 32, "band_gap_eV": 3.47, "gap_is_direct": false, "least_direct_gap_eV": 3.52, "density_g_per_cm3": 4.5, "volume_Å3_per_atom": 13.88, "magnetic_order": "ferromagnetic", "kind_of_order_is_decided_in_this_method": false, "net_moment_μB_per_formula_unit": 3.0, "dimensions_of_bonding": 3, "is_polar": false, "nearest_neighbours_Å": {"Cr–F": 1.91, "Na–F": 2.14, "Cd–F": 2.18}, "neighbours": {"Na": "6 F (2 at 2.14 and 4 at 2.39 Å)", "Cd": "6 F (2 at 2.18, 2 at 2.23 and 2 at 2.29 Å) [CdF₆ octahedron, angles 76 to 100°]", "Cr": "6 F (4 at 1.91 and 2 at 1.95 Å) [CrF₆ octahedron, angles 85 to 95°]", "F1": "1 Na at 2.14 Å and 2 Cd at 2.18 Å", "F2": "1 Cr at 1.95 Å and 2 Cd at 2.29 Å", "F3": "1 Cr at 1.91 Å, 1 Cd at 2.23 Å and 1 Na at 2.39 Å"}, "shortest_distances_of_other_pairs_Å": {"Cd–Cd": 3.4, "Na–Cr": 3.41, "Cd–Cr": 3.88, "Na–Cd": 3.88}, "lowest_mixture_of_other_formulas": [{"formula": "CdF2", "space_group": "Fm-3m", "share_of_atoms": 0.5, "formation_energy_eV_per_atom": -2.509, "structure_is_from": "the Materials Project"}, {"formula": "NaCrF4", "space_group": "P2_1/c", "share_of_atoms": 0.5, "formation_energy_eV_per_atom": -3.074, "structure_is_from": "the Materials Project"}], "energy_above_that_mixture_meV_per_atom": 32}, "notes_on_the_results": {"notes": ["The lowest orders that were compared lie within 1 meV per magnetic atom of each other, so in this method the crystal would order only below about 10 K, if at all, unless other pairs of spins couple more strongly.", "Through its 6 F, Na shares edges with 2 Cr, and corners with 8 Cd. Through its 6 F, Cd shares edges with 2 Cd, and corners with 4 Na and 4 Cr. Through its 6 F, Cr shares edges with 2 Na, and corners with 8 Cd.", "The magnetic order is undecided, since the lowest states are too close to rank with confidence.", "The gap depends on the order: in r²SCAN+U and on the same k-points, another state, with opposed spins and no net moment, has a gap that is 0.08 eV wider.", "Occupations of the d shells' natural orbitals, out of 1 for each spin, with U = 1 eV on Cr: Cr, majority 0.97 × 3, 0.24, 0.23 and minority 0.20, 0.18, 0.09 × 2, 0.08.", "The band gap is indirect, from Γ to the zone-boundary point k = (0, 1, 0). Both edges of the gap belong to the majority spin. The least direct gap within one spin lies at the zone-boundary point k = (0, 1, 0). Here k is in the reciprocal axes of the conventional cell."]}, "run_times": {"relaxation_and_ground_state": ["The learned potential PET-OMat, first guess at the structure, which DFT may not use (12 atoms): 10 s on 4 vCPUs (AMD EPYC).", "r²SCAN+U single point, 10 runs: from 3 s (12 atoms, 32 k-points, light settings) to 22 s (12 atoms, 256 k-points, spin-polarised) on 4 vCPUs, summing to 85 s.", "r²SCAN+U single point (24 atoms, 128 k-points, spin-polarised): 18 s on 16 vCPUs (Intel Xeon).", "r²SCAN+U relaxation (12 atoms, 72 k-points, spin-polarised, 7 steps): 7 s on 16 vCPUs (Intel Xeon).", "r²SCAN+U single point with band energies, 2 runs (12 atoms, 256 k-points, spin-polarised): 10 s (bands at 13 k-points) and 14 s (bands at 80 k-points) on 16 vCPUs (Intel Xeon).", "Together these used 19 vCPU-minutes."]}}